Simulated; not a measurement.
{"formula": "Y3CuGa3Si2", "space_group": "P-62m", "property": "electric field gradients and quadrupole couplings", "method": {"name": "r²SCAN", "program": "dft", "known_error": "In our tests on 74 crystals, 83 quadrupole couplings of various elements lay typically 10% from the measured ones, and within 25% four times in five, though small ones can be far off."}, "notes": ["The gradients are for atoms at rest. Vzz is the tensor's principal value of largest size. A coupling is the size of eQVzz/h, for the isotope's tabulated quadrupole moment Q (Stone, IAEA, INDC(NDS)-0833, 2021)."], "caution": "Some of these results are doubtful; see the notes after them.", "values": {"sites": {"Y": {"Vzz_1e21_V_per_m2": 3.23, "asymmetry": 0.57}, "Cu": {"Vzz_1e21_V_per_m2": -2.0, "asymmetry": 0.0, "Vzz_axis": "along c", "isotope": "63Cu", "quadrupole_coupling_size_MHz": 10.6, "highest_NQR_line_MHz": 5.32}, "Ga": {"Vzz_1e21_V_per_m2": -4.02, "asymmetry": 0.56, "isotope": "69Ga", "quadrupole_coupling_size_MHz": 16.6, "highest_NQR_line_MHz": 8.74}, "Si": {"Vzz_1e21_V_per_m2": -4.35, "asymmetry": 0.0}}}, "structure": {"cell": {"a": 6.916, "c": 4.142}, "sites": [["Y", "3f", 0.4028, 0, 0], ["Cu", "1a", 0, 0, 0], ["Ga", "3g", 0.7603, 0, 0.5], ["Si", "2d", "1/3", "2/3", 0.5]], "relaxed_in": "r²SCAN", "starting_structure": "a calculated one from the Alexandria database"}, "ground_state": {"method": "r²SCAN", "program": "dft", "energy_above_hull_meV_per_atom": 120, "magnetic_order": "none"}, "notes_on_the_results": {"notes": ["By Löwdin's projections, Cu's d orbitals hold 9.68 electrons, and dxy + dx²−y² − (dxz + dyz)/2 − dz² is +0.01, with z along the axis of Vzz. These counts move charge from anions to cations, so they compare only between sites with like neighbours, and to about 0.03 electron. A positive imbalance makes Vzz more positive, but uneven p orbitals, which aren't counted, often outweigh it.", "At Y, Ga and Si, a coarser mesh of k-points may change the gradient by up to a quarter, or by 0.04 × 10²¹ V/m² where it is small."]}, "run_times": {"this_property": ["r²SCAN single point with electric field gradients (9 atoms, 2,880 k-points): 21 s on 16 vCPUs (AMD EPYC).", "r²SCAN single point with electric field gradients (9 atoms, 1,215 k-points): 27 s on 4 vCPUs (AMD EPYC).", "r²SCAN single point (9 atoms, 588 k-points): 27 s on 4 vCPUs (AMD EPYC).", "Together these used 9.2 vCPU-minutes."]}}